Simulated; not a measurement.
{"defect": "interstitial F", "place": "3.5 Å inside the electrode from interface 2", "stack": "amorphous Al₂O₃ between Ru(0001) electrodes", "series": ["Interstitial F, in a stack of amorphous Al₂O₃ between Ru(0001) electrodes, by its depth", "Interstitial F inside the electrode, for amorphous Al₂O₃ between electrodes, by the electrode"], "model": "The clean cell has 215 atoms and an area of 95 Å², with sides of 9.8 and 9.8 Å. It repeats the electrode and the oxide with no vacuum, so it's a shorted capacitor with two interfaces, whose outer planes of metal are 18.9 Å apart. The electrode is 5 atomic planes of hcp Ru(0001). It has r²SCAN's lattice. The oxide has its exact formula, with no further oxygen for the electrode. So thin a glass lies partly in layers along the electrodes. The learned potential PET-MAD melted the oxide and cooled it over 19 ps to its bulk's density, with springs that kept the electrode whole and the layers from mixing. r²SCAN took the lowest of 3 such stacks, tried 14 local disturbances on it (none of the last round lowered it by over 0.06 eV), and relaxed its atoms and period. It is one model, and a real interface has many structures. A barrier comes from a straight line through the oxide's inner potentials, extended towards the metal, though in a glass they can bend. ", "method": "Plane-wave PAW DFT, with waves that fade out about a cutoff of 510 eV and end at 561, a shifted 2×2×1 k-mesh and 0.2 eV of Gaussian smearing, extrapolated to none. The meta-GGA r²SCAN relaxed all the atoms. The screened hybrid HSE06, the meta-GGA LAK and the GGA PBEsol are single points on its structures. Each functional's last run had a search for lower electronic states, and a free spin unless a note says otherwise. A hybrid gives the oxide the widest gap of these, and is the least suited to the metal. The learned potential PET-MAD tried it in 14 voids of this region, and relaxed 23 more starts around the best. r²SCAN relaxed 5 of the resulting forms. Before r²SCAN's lowest form was chosen, another learned potential relaxed 64 distortions of the best so far, and r²SCAN relaxed 3 of the new forms that it gave. The lattice is the clean stack's. Every formation energy includes r²SCAN's step to a 4×4×1 mesh, which is +0.03 eV. The oxide's band edges are its bulk's in the same functional, lined up by the potential at its inner atoms. A glass's lie in the tails of its bands. The cell is neutral, so any charge on the defect comes from the electrodes, whose Fermi level sets it. Every value is for this cell's 10.5 × 10¹³ defects per cm², with no correction to a lone defect. Inside the oxide that density favours smaller charges, lowers a positive defect's levels and raises a negative one's. No value has vibrations or temperature.", "known_errors": "Against 10 measured barriers for electrons, in stacks with stoichiometric interfaces, HSE06 was 1.34 eV off on average (42% of their size), mostly too low. That failed our check, as it did no better between like cases than predicting no change. Against 8 measured barriers for electrons, in stacks with oxidised interfaces, HSE06 was 0.80 eV off on average (25% of their size), mostly too low. That failed our check, as it did no better between like cases than predicting no change. A defect's shift of the barrier had the measured sign in 9 of 9 cases in HSE06, as a median over sites, though 7 of those medians were under 0.1 eV. No formation energy or size of a shift was checked. Where this model's barriers differ from a real gate's, a defect inside the oxide can take another charge there, and its energy differs by about its charge times that. In r²SCAN, doubling the cell's area (at one k-point) lowered the formation energies of charged defects inside the oxide by 0.07 to 0.21 eV in HfO₂ (four cases, averaging 3.5% of their mean size) and by 0.4 to 0.5 eV in SiO₂ (three, 23%). It moved two in amorphous Al₂O₃ by −0.1 and +0.7 eV, the second of which had rebuilt the small cell's glass, and two at an interface by up to 0.06 eV. A harder search, from other random starts, agreed within 0.02 eV in 22 of 23 sampled cases, and lowered one O vacancy in a glass by 1.4 eV (23%). Both used only PET-MAD. Further starts from another learned potential lowered 5 of 50 cases by over 0.1 eV, by a median of 0.4 eV (19%) and up to 4.8, and the method says whether this case had those. No search annealed, so a lower form can still be missed, above all in a glass.", "notes": ["With a free spin HSE06 makes a false magnet of this electrode (0.30 μB on its average atom), so its values here have no spin."], "conventions": "A formation energy exchanges atoms with F₂ molecules. Edges and peaks count from the Fermi level, and the near atoms' places from the defect, with z rising through the oxide from interface 1 to 2. The barrier runs from the Fermi level to the oxide's conduction edge. The bands' shift fades towards a far electrode because the two are shorted. The barrier's shift follows that of the bands back to the nearer interface, and a positive one raises the electrode's effective work function.", "formation_energy_eV": {"HSE06": 2.94, "r²SCAN": 2.66, "PBEsol": 2.96}, "shift_of_that_barrier_eV": {"HSE06": -0.06, "LAK": -0.06, "r²SCAN": -0.06, "PBEsol": -0.06}, "agreement_of_the_functionals": {"formation_energy": "the same sign in all, with a spread of 0.55 eV, or 20% of its mean size", "shift_of_the_barrier": "the same sign in all, with a spread of 0.00 eV"}, "relaxed_structure": {"r²SCAN": {"bonds_angstrom": {"F216": {"Ru30": 1.96, "Ru32": 2.0, "Ru44": 2.0, "Ru43": 2.01}}, "broken_bonds_angstrom": {"Ru30–Ru32": 3.37}, "largest_move_of_a_host_atom_angstrom": {"within 5 Å": 0.51, "beyond": 0.13}, "near_atoms_angstrom": {"F216": [0.0, 0.0, 0.0], "Ru30": [0.05, -0.02, -1.96], "Ru32": [-1.73, 0.51, 0.85], "Ru44": [0.44, -1.75, 0.86], "Ru43": [1.31, 1.27, 0.84], "Ru60": [-0.01, 0.0, 2.89], "Ru18": [-1.87, 1.93, -1.47], "Ru27": [1.86, -1.95, -1.46], "Ru19": [-2.63, -0.65, -1.46], "Ru29": [0.79, 2.58, -1.48], "Ru16": [-0.71, -2.58, -1.52], "Ru26": [2.62, 0.67, -1.51], "Ru40": [2.94, -0.83, 0.72], "Ru33": [-2.21, -2.13, 0.72], "Ru31": [-0.73, 3.0, 0.73], "Ru48": [-1.9, 1.99, 2.89], "Ru46": [-0.77, -2.63, 2.9]}}}, "other_minima_without_the_electronic_search": {"r²SCAN": [{"eV_higher": 0.31, "bonded_to": "four Ru"}, {"eV_higher": 0.38, "bonded_to": "six Ru"}, {"eV_higher": 0.5, "bonded_to": "six Ru"}]}, "electrons": {"HSE06": {"oxide_edges_nearest_the_defect_in_the_clean_stack_eV": {"conduction": 2.0}, "bader_charges": {"F216": -0.71, "Ru30": 0.26, "Ru32": 0.16, "Ru44": 0.17, "Ru43": 0.16}, "their_changes_from_the_clean_stack": {"Ru30": 0.21, "Ru32": 0.17, "Ru44": 0.17, "Ru43": 0.17}, "shift_of_the_oxide's_bands_eV_by_distance_from_that_interface": {"4 Å": -0.04, "7 Å": -0.04, "9 Å": -0.04, "12 Å": -0.03, "15 Å": -0.02}}, "LAK": {"bader_charges": {"F216": -0.71, "Ru30": 0.26, "Ru32": 0.15, "Ru44": 0.15, "Ru43": 0.15}, "their_changes_from_the_clean_stack": {"Ru30": 0.21, "Ru32": 0.16, "Ru44": 0.16, "Ru43": 0.15}, "spin_on_the_near_atoms_muB": 0.02, "shift_of_the_oxide's_bands_eV_by_distance_from_that_interface": {"4 Å": -0.03, "7 Å": -0.04, "9 Å": -0.04, "12 Å": -0.03, "15 Å": -0.02}}, "r²SCAN": {"bader_charges": {"F216": -0.7, "Ru30": 0.25, "Ru32": 0.16, "Ru44": 0.17, "Ru43": 0.16}, "their_changes_from_the_clean_stack": {"Ru30": 0.21, "Ru32": 0.18, "Ru44": 0.18, "Ru43": 0.17}, "spin_on_the_near_atoms_muB": 0.0, "shift_of_the_oxide's_bands_eV_by_distance_from_that_interface": {"4 Å": -0.04, "7 Å": -0.04, "9 Å": -0.04, "12 Å": -0.03, "15 Å": -0.03}}, "PBEsol": {"bader_charges": {"F216": -0.67, "Ru30": 0.23, "Ru32": 0.16, "Ru44": 0.16, "Ru43": 0.16}, "their_changes_from_the_clean_stack": {"Ru30": 0.19, "Ru32": 0.17, "Ru44": 0.17, "Ru43": 0.17}, "spin_on_the_near_atoms_muB": 0.0, "shift_of_the_oxide's_bands_eV_by_distance_from_that_interface": {"4 Å": -0.04, "7 Å": -0.04, "9 Å": -0.04, "12 Å": -0.03, "15 Å": -0.03}}}, "run_times": ["survey of an interstitial's places with the learned potential PET-MAD (216 atoms): 68 s on 16 vCPUs (Intel Xeon).", "search of the defect's forms with the learned potential PET-MAD (216 atoms): 329 s on 16 vCPUs (AMD EPYC).", "relaxation with r²SCAN, 9 runs (215 to 216 atoms): 51 to 314 s each on 16 vCPUs (AMD EPYC, AMD EPYC 9755, Intel Xeon, Intel Xeon 6975P-C).", "single point with r²SCAN, 4 runs (215 to 216 atoms): 232 to 1,340 s each on 16 vCPUs (AMD EPYC, Intel Xeon).", "relaxations with a learned potential, and not DFT (216 atoms): 7 s on one shared H100.", "single point with HSE06 (215 atoms): 897 s on one H200.", "single point with HSE06 (215 atoms): 46 s on one H100.", "single point with HSE06 (216 atoms): 1,232 s on 32 vCPUs (AMD EPYC).", "single point with LAK, 2 runs (215 to 216 atoms): 1,353 to 2,228 s each on 16 vCPUs (AMD EPYC, Intel Xeon).", "single point with PBEsol, 2 runs (215 to 216 atoms): 260 to 490 s each on 16 vCPUs (AMD EPYC)."]}